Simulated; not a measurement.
{"formula": "Mg2In", "space_group": "P-62m", "property": "phonon spectrum", "method": {"name": "harmonic phonons by finite displacements in r²SCAN", "program": "The DFT code for the forces and phonopy 4.13 for the interpolation, with our own scripts for the force constants and sums", "known_error": "In our tests on crystals that r²SCAN makes metals without moments, the entropy at 298 K was typically 2% from the measured one and at worst 13% too low (13 crystals), the highest optical frequency at Γ, without any longitudinal shift, typically 4% and at worst 14% (14), and the zone's boundary wasn't tested."}, "notes": ["The force constants are from frozen waves at 6 distinct wavevectors, on a superlattice that is at least 13 Å across.", "The electrons are smeared by 0.15 eV, which weakens any anomaly that comes from the Fermi surface.", "The sums over the modes are given whether or not the crystal survives to each temperature, and leave out anharmonicity, thermal expansion and the electrons' part.", "The k-points can move a metal's low modes far: in our tests a denser mesh raised one by half in one metal, and made a large imaginary one real in another.", "An instability that the Fermi surface causes between the calculated wavevectors could be missed, as could a weak one to a uniform strain.", "The Debye temperature is that of a Debye spectrum with the same mean frequency, and can lie far from the usual one, which rests on the sound waves.", "The dispersion's lines are in the reciprocal axes of the conventional cell, and run from Γ up to the wave that doubles the primitive cell. A point with * is interpolated, which is least sure for the lowest branches, and can make a real mode imaginary."], "values": {"has_imaginary_modes": false, "highest_frequency_cm-1": 246, "optical_frequencies_at_gamma_cm-1": [46, 61, 80, 80, 92, 92, 113, 131, 131, 139, 139, 141, 153, 175, 176, 176, 185, 185, 222, 222, 228, 230, 231, 231], "frequencies_at_zone_boundary_cm-1": {"M": [33, 41, 55, 55, 57, 69, 87, 89, 103, 111, 118, 124, 138, 147, 149, 152, 159, 163, 171, 175, 179, 224, 224, 231, 237, 240, 246], "L": [41, 53, 65, 78, 79, 83, 85, 88, 96, 151, 156, 157, 161, 166, 168, 172, 177, 185, 204, 210, 211, 213, 214, 220, 225, 226, 239], "A": [45, 48, 73, 74, 74, 86, 86, 94, 94, 140, 140, 152, 152, 173, 173, 176, 181, 190, 203, 203, 213, 213, 217, 217, 227, 233, 233]}, "dispersion_cm-1": {"(ζ, 0, 0)": {"ζ = 0": [0, 0, 0, 46, 61, 80, 80, 92, 92, 113, 131, 131, 139, 139, 141, 153, 175, 176, 176, 185, 185, 222, 222, 228, 230, 231, 231], "ζ = 1/4*": [22, 30, 42, 51, 60, 73, 75, 96, 97, 112, 124, 126, 142, 145, 148, 150, 164, 171, 171, 181, 183, 221, 223, 229, 235, 236, 240], "ζ = 1/2": [33, 41, 55, 55, 57, 69, 87, 89, 103, 111, 118, 124, 138, 147, 149, 152, 159, 163, 171, 175, 179, 224, 224, 231, 237, 240, 246]}, "(ζ, ζ, 0)": {"ζ = 0": [0, 0, 0, 46, 61, 80, 80, 92, 92, 113, 131, 131, 139, 139, 141, 153, 175, 176, 176, 185, 185, 222, 222, 228, 230, 231, 231], "ζ = 1/3*": [39, 39, 55, 59, 59, 59, 94, 98, 98, 114, 114, 122, 144, 144, 148, 156, 156, 160, 173, 173, 173, 226, 226, 231, 235, 245, 245], "ζ = 1/2": [33, 41, 55, 55, 57, 69, 87, 89, 103, 111, 118, 124, 138, 147, 149, 152, 159, 163, 171, 175, 179, 224, 224, 231, 237, 240, 246]}, "(0, 0, ζ)": {"ζ = 0": [0, 0, 0, 46, 61, 80, 80, 92, 92, 113, 131, 131, 139, 139, 141, 153, 175, 176, 176, 185, 185, 222, 222, 228, 230, 231, 231], "ζ = 1/4": [49, 49, 56, 66, 71, 81, 81, 95, 95, 142, 142, 144, 146, 146, 157, 173, 178, 178, 189, 203, 203, 218, 222, 222, 230, 230, 233], "ζ = 1/2": [45, 48, 73, 74, 74, 86, 86, 94, 94, 140, 140, 152, 152, 173, 173, 176, 181, 190, 203, 203, 213, 213, 217, 217, 227, 233, 233]}}, "density_of_states": {"bin_width_cm-1": 20, "percent_of_modes": [0, 1, 9, 12, 11, 1, 5, 15, 14, 6, 8, 17, 1]}, "mean_frequency_cm-1": 147, "mean_frequency_by_element_cm-1": {"Mg": 177, "In": 87}, "debye_temperature_of_the_mean_frequency_K": 282, "widest_gap_cm-1": 8, "branch_groups": [{"branches": 9, "range_cm-1": [0, 103], "kinetic_energy_percent": {"In": 86, "Mg": 14}}, {"branches": 18, "range_cm-1": [111, 246], "kinetic_energy_percent": {"Mg": 93}}], "zero_point_energy_meV_per_atom": 27.3, "vibrational_free_energy_meV_per_atom": {"50 K": 27, "100 K": 22, "200 K": 0, "298 K": -34, "600 K": -179, "1000 K": -431}, "vibrational_entropy_J_per_K_mol_atoms": {"50 K": 4.8, "100 K": 13.8, "200 K": 27.8, "298 K": 37.0, "600 K": 54.0, "1000 K": 66.6}, "isochoric_heat_capacity_J_per_K_mol_atoms": {"50 K": 8.6, "100 K": 17.1, "200 K": 22.5, "298 K": 23.8, "600 K": 24.6, "1000 K": 24.8}, "isochoric_specific_heat_at_298_K_J_per_g_K": 0.436, "mean_on_site_force_constant_N_per_m": {"Mg": 48, "In": 65}, "rms_displacement_along_one_axis_at_298_K_Å": {"Mg": 0.126, "In": 0.121}, "rms_displacement_along_one_axis_at_0_K_Å": {"Mg": 0.066, "In": 0.045}, "rms_displacement_by_axis_at_298_K_Å": {"Mg": {"c": 0.135, "perpendicular to c": 0.122}, "In": {"c": 0.146, "perpendicular to c": 0.106}}}, "structure": {"cell": {"a": 8.31, "c": 3.406}, "sites": [["Mg", "3f", 0.3693, 0, 0], ["Mg", "3g", 0.7076, 0, 0.5], ["In", "1a", 0, 0, 0], ["In", "2d", "1/3", "2/3", 0.5]], "relaxed_in": "r²SCAN", "starting_structure": "a calculated one from the Materials Project"}, "ground_state": {"method": "r²SCAN", "program": "dft", "energy_above_hull_meV_per_atom": 0, "magnetic_order": "none"}, "notes_on_the_results": {"notes": ["The zone's boundary is listed only where a wave doubles the cell. The softest mode there has 90% of its kinetic energy on In, and moves the atoms mostly along c. In moves furthest."]}, "run_times": {"this_property": ["r²SCAN single point (9 atoms, 576 k-points): 24 s on 4 vCPUs (AMD EPYC).", "r²SCAN single point, 39 runs: from 22 s (9 atoms, 576 k-points) to 3.4 min (36 atoms, 144 k-points) on 16 vCPUs, summing to 42 min.", "phonopy, phonon spectrum and thermal properties from given force constants (9 atoms): 2 s on 4 vCPUs (AMD EPYC).", "phonopy, phonon density of states from given force constants (9 atoms): 2 s on 4 vCPUs (AMD EPYC).", "phonopy, phonon dispersion from given force constants (9 atoms): 2 s on 4 vCPUs (AMD EPYC).", "Together these used 11 vCPU-hours."]}}